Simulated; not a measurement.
{"formula": "C28H32O4S2", "space_group": "P-1", "property": "band gap under pressure", "method": {"name": "r²SCAN+rVV10, from cells of slightly less and more volume with the shape and atoms relaxed, at 0 K", "program": "dft", "known_error": "In our tests of r²SCAN on nine mostly stiff crystals without moments, the gap's dE/d ln V was on average 1.0 eV from the measured one and its dE/dP 7 meV per GPa, though a soft crystal's error per GPa can be many times that."}, "notes": ["Its molecules, chains or layers are only weakly bound to one another, so the modulus, and any slope per GPa, is rough."], "caution": "Some of these results are doubtful; see the notes after them.", "values": {"gap_slope_with_pressure_meV_per_GPa": -73.9, "gap_slope_with_log_volume_eV": 0.77, "least_direct_gap_slope_with_log_volume_eV": 0.57, "hydrostatic_bulk_modulus_GPa": 10.5}, "structure": {"cell": {"a": 5.986, "b": 6.898, "c": 14.555, "alpha": 92.18, "beta": 94.54, "gamma": 96.57}, "sites": [["C", "2i", 0.0027, 0.0535, 0.1634], ["C", "2i", -0.0007, 0.7295, 0.8138], ["C", "2i", 0.0548, 0.3932, 0.6429], ["C", "2i", 0.1441, 0.5547, 0.4071], ["C", "2i", 0.1733, 0.7784, 0.0887], ["C", "2i", 0.1841, 0.703, 0.7487], ["C", "2i", 0.1883, 0.9992, 0.1053], ["C", "2i", 0.1995, 0.5001, 0.7112], ["C", "2i", 0.2834, 0.6681, 0.4717], ["C", "2i", 0.3595, 0.7125, 0.0341], ["C", "2i", 0.3789, 0.2186, 0.6945], ["C", "2i", 0.3819, 0.3964, 0.7398], ["C", "2i", 0.3774, 0.2898, 0.4179], ["C", "2i", 0.4738, 0.5925, 0.5126], ["H", "2i", 0.0191, 0.9797, 0.2285], ["H", "2i", 0.0081, 0.7249, 0.0529], ["H", "2i", 0.0283, 0.6497, 0.8765], ["H", "2i", 0.1621, 0.0069, 0.8709], ["H", "2i", 0.165, 0.3317, 0.2196], ["H", "2i", 0.1608, 0.7978, 0.6911], ["H", "2i", 0.1799, 0.0699, 0.0391], ["H", "2i", 0.1753, 0.7105, 0.1557], ["H", "2i", 0.2532, 0.8159, 0.4896], ["H", "2i", 0.3479, 0.757, 0.785], ["H", "2i", 0.3535, 0.0535, 0.1408], ["H", "2i", 0.338, 0.5541, 0.0216], ["H", "2i", 0.3611, 0.779, 0.9671], ["H", "2i", 0.4979, 0.1126, 0.7015], ["H", "2i", 0.5126, 0.4544, 0.7926], ["H", "2i", 0.4744, 0.2462, 0.9291], ["O", "2i", 0.189, 0.3703, 0.3842], ["O", "2i", 0.4019, 0.1283, 0.3875], ["S", "2i", 0.151, 0.1716, 0.6158]], "relaxed_in": "r²SCAN+rVV10", "starting_structure": "a measured one from the Crystallography Open Database"}, "ground_state": {"method": "r²SCAN+rVV10", "program": "dft", "energy_above_hull_meV_per_atom": 144, "band_gap_eV": 1.37, "magnetic_order": "none"}, "notes_on_the_results": {"notes": ["With 2% less and more volume (steps of 0.02 in ln V), and the shape and atoms relaxed, the pressure changes by +0.23 and −0.19 GPa, which is a bulk modulus of 10.5 GPa. Each 1% of volume changes a by 0.27%, b by 0.27% and c by 0.42%, and the angles too.", "The r²SCAN+rVV10 gap changes by −16 meV when squeezed and by +15 meV when stretched, so dE/d ln V is 0.77 eV and dE/dP is −73.9 meV per GPa.", "The least direct gap changes by −13 meV when squeezed and by +10 meV when stretched, so its dE/d ln V is 0.57 eV and its dE/dP is −54.3 meV per GPa.", "A slope of under 1 eV in the volume is within the method's error, so even its sign is unsure.", "The remaining notes are on the crystal's structure and ground state.", "Its volume ends 7% smaller than in the measured structure from which it began. The calculation leaves out thermal and zero-point expansion.", "In our tests on crystals of molecules, so narrow a gap in r²SCAN+rVV10 was typically 25 to 40% narrower than HSE06's, which may itself be too narrow."]}, "run_times": {"this_property": ["r²SCAN+rVV10 relaxation in a fixed cell, 11 runs (66 atoms, 72 k-points): from 31 s (6 steps) to 3.2 min (9 steps) on 16 vCPUs, summing to 20 min.", "r²SCAN+rVV10 single point with band energies, 3 runs (66 atoms, 18 k-points, bands at 41 k-points): 18 to 30 s each on 16 vCPUs (Intel Xeon), summing to 71 s.", "Together these used 5.6 vCPU-hours."]}}